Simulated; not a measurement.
{"series": "The residual resistivity of amorphous Ta–C–N with Ta:C about 3:2", "what_changes": "the share of N", "about": "These values are gathered from the members' own records, and the series may have further members that aren't given here. A pair of members is compared in the methods that have both. The methods disagree on it if two put it in opposite orders, each by more than any stated margin, and it's otherwise too close to tell if one is within that margin. Signs are counted likewise. A percentage is null where the mean size is within the margin. Agreement between methods doesn't show that they're right.", "quantities": [{"quantity": "the residual resistivity, in µΩ·cm", "methods_and_checks": ["The Kubo–Greenwood formula on plane-wave DFT in VASP, with our own extrapolation from an added scattering rate η to none, in three glasses of about 140 atoms that a learned potential quenched, with their atoms at rest after relaxations by a learned potential and then PBEsol. The cells' scatter leaves a value unsure by several per cent or more, in all the methods alike, so close members' order is unsure. We haven't tested the size of the glass's cell, or the speed of its quench. This method missed its lab check on glasses. r²SCAN (or PBEsol, for one with moments) was off by a factor of 1.5 on average, where our limit for passing is 1.35, against the measured resistivities of 14 amorphous alloys of transition metals with Si, Al or N. It was too low for 12 of them, and sevenfold too low for the richest in Si. It also put two of Ti with Si in the wrong order, among three pairs that differ only in composition. All were of two elements, only one had N, and none had Cu, Ru, Rh, Ir, B, C, O or two transition metals."], "members": [{"member": "10.0 at.% N", "note": "Up to 7 of a cell's light atoms ended within 1.6 Å of another, and so are bonded to each other. A glass has some crystalline order, by its bonds' orientations or its Bragg peaks.", "r²SCAN": 215.0, "PBEsol": 203.0, "LDA": 202.0}, {"member": "25.0 at.% N", "note": "Above about 300 µΩ·cm, localisation and the functionals' too small gaps matter, so the true value may be far higher. Up to 19 of a cell's light atoms ended within 1.6 Å of another, and so are bonded to each other. A glass began to crystallise in its first quench, and was cooled again faster.", "r²SCAN": 307.0, "PBEsol": 287.0, "LDA": 286.0}], "agreement": {"margin": 10.0, "all methods": {"on_each_member's_sign": {"agree": 2, "disagree": 0}, "on_each_pair's_order": {"agree": 1, "disagree": 0}}, "PBEsol against r²SCAN": {"on_each_member's_sign": {"agree": 2, "disagree": 0}, "on_each_pair's_order": {"agree": 1, "disagree": 0}, "mean_difference": -16.0, "mean_absolute_difference_as_percent_of_the_mean_size": 6.1, "mean_absolute_difference_in_changes_between_members_as_percent_of_their_mean_size": 8.7}, "LDA against r²SCAN": {"on_each_member's_sign": {"agree": 2, "disagree": 0}, "on_each_pair's_order": {"agree": 1, "disagree": 0}, "mean_difference": -17.0, "mean_absolute_difference_as_percent_of_the_mean_size": 6.5, "mean_absolute_difference_in_changes_between_members_as_percent_of_their_mean_size": 8.7}}}]}